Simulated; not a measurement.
{"material": "amorphous Si₅₆H₄₄ at 1.927 g/cm³", "family": "covalent amorphous films", "design": {"base": "Si", "second": "H", "second_percent": 44, "third": null, "third_percent": 0, "fourth": null, "fourth_percent": 0, "packing": 93}, "nominal_atomic_percent": {"H": 44.0, "Si": 56.0}, "method": "One cell of this glass, which learned potentials quenched from the melt and DFT then relaxed. One cell's values scatter about the glass's. Springs hindered gas molecules from forming while it was hot, and where there is Si they also hinder any O from bonding to C or H. The density is an input. So fast a quench leaves far more dangling bonds than a real film has, and the composition may really crystallise or unmix. VASP then calculated the cells in r²SCAN+rVV10 at one k-point, without spin. A cell counts as relaxed if no force is over 0.15 eV/Å. A learned potential proposes how the ions follow a strain or a field, and directions in which it slides are pinned. That can leave one cell's modulus a fifth too high. The moduli are Voigt's averages, an upper bound. Neighbours are counted within 0.4 Å of the sum of their covalent radii but not across four-membered rings, and their means are over the atoms other than hydrogen. The mean bond length averages each kind of bond's median, and leaves out bonds to hydrogen. The formation energy is from the elements' crystals and molecules, whose runs had their own cutoff and k-meshes, with no correction. The electrons' responses are plain r²SCAN's. The spectrum is of independent electrons on a finer mesh, with the empty bands raised by HSE06's shift. The index is at 633 nm, from ε∞ in a finite field, with that spectrum's dispersion. A defect's absorption can pull a cell's index below √ε∞.", "check_against_measurements": {"summary": "Against measurements on deposited films, at their measured densities, this method's mean error, and its root-mean-square error in a change, were: Young's modulus 15% high and 31% (9 cases, and 4 with no value); index 31% high and 76% (10 cases, and 7 with no value); dielectric constant κ 4% low and 23% (13 cases, and 1 with no value). Over amorphous materials of all sorts, they were 1% high and 2% for 50 bond lengths, and 1% high and 13% for 53 coordination numbers. The index did no better than predicting no change. No formation energy or thermal conductivity was compared.", "properties": {"Young's modulus": {"bar": "missed, with an error in a change of 31%, against a bar of 22% and 143% for predicting no change", "least_change_taken_as_resolved": "37%"}, "dielectric constant κ": {"bar": "missed, with an error in a change of 23%, against a bar of 15% and 40% for predicting no change", "least_change_taken_as_resolved": "27%"}, "mean bond length": {"bar": "missed, with an error in a change of 2.7% among films, against a bar of 2% and 22% for predicting no change", "least_change_taken_as_resolved": "4%"}, "mean coordination number": {"bar": "missed, with an error in a change of 13% (15% among films), against a bar of 10% and 69% for predicting no change", "least_change_taken_as_resolved": "17%"}}, "failed": {"refractive index": "an error in a change of 76%, against a bar of 3.5% and 18% for predicting no change"}}, "atoms_in_the_cell": {"H": 64, "Si": 82}, "density_g_per_cm3": 1.927, "youngs_modulus_gpa": 60.823, "mean_coordination": 4.0, "mean_bond_length_angstrom": 2.329, "formation_energy_ev_per_atom": 0.183, "pressure_gpa": 3.122, "bulk_modulus_gpa": 43.966, "shear_modulus_gpa": 23.957, "hse06_gap_between_levels_at_gamma_ev": 0.42, "failures": ["It gave no response to a field. Its gap in r²SCAN is under 0.25 eV, which is too narrow for a finite field."], "structure_from_the_learned_potential": {"cubic_cell_side_angstrom": 12.683, "positions_angstrom": {"H": [[4.093, 6.502, 9.41], [9.179, 5.781, 3.934], [9.833, 8.721, 8.276], [3.365, 10.454, 6.649], [7.485, 5.868, 8.319], [3.231, 8.554, 7.45], [5.606, 9.882, 9.165], [0.841, 1.242, 2.831], [5.253, 0.494, 11.02], [5.558, 5.392, 2.963], [7.359, 6.39, 1.366], [12.45, 5.007, 1.203], [0.259, 12.658, 9.57], [1.463, 2.998, 9.209], [1.97, 1.032, 10.754], [7.826, 0.246, 3.438], [4.841, 6.863, 7.377], [2.884, 12.646, 0.569], [6.349, 4.15, 1.851], [6.314, 2.202, 5.641], [4.023, 11.616, 10.708], [8.204, 3.172, 2.892], [5.083, 0.596, 9.03], [0.584, 3.76, 7.098], [12.442, 5.107, 11.581], [11.925, 3.041, 8.588], [10.229, 3.182, 1.995], [2.5, 11.53, 8.613], [2.598, 1.049, 8.517], [3.751, 11.833, 4.95], [8.597, 7.521, 7.244], [11.36, 3.64, 6.257], [2.545, 7.534, 12.444], [0.78, 8.292, 3.602], [11.243, 4.716, 3.52], [10.004, 5.955, 6.116], [7.897, 4.441, 5.157], [5.353, 6.995, 0.219], [8.37, 3.326, 7.016], [5.678, 2.197, 2.946], [9.904, 1.039, 2.454], [6.346, 4.836, 12.497], [4.512, 4.739, 7.622], [12.671, 2.34, 10.563], [0.495, 7.935, 6.163], [4.196, 1.906, 4.627], [7.297, 11.157, 10.855], [9.803, 4.211, 8.856], [2.373, 5.147, 10.008], [10.945, 3.507, 10.615], [2.121, 1.074, 4.987], [10.798, 2.484, 4.207], [11.61, 2.805, 0.091], [2.05, 8.336, 10.517], [12.009, 5.588, 7.138], [0.792, 2.92, 5.202], [6.928, 8.092, 9.582], [1.537, 9.978, 7.223], [2.88, 11.064, 2.174], [9.934, 5.651, 1.164], [2.029, 7.232, 8.895], [3.755, 4.32, 2.194], [3.837, 9.301, 10.981], [6.407, 4.341, 6.985]], "Si": [[12.615, 12.531, 12.628], [6.804, 5.189, 5.83], [12.079, 11.937, 8.59], [10.565, 8.482, 3.693], [2.093, 9.914, 2.745], [5.628, 8.946, 2.271], [5.121, 12.602, 7.712], [6.307, 10.619, 8.078], [9.039, 10.785, 0.693], [2.353, 6.845, 1.072], [6.339, 0.745, 5.931], [4.258, 7.962, 6.568], [8.55, 6.002, 11.019], [3.651, 10.587, 11.707], [11.237, 3.307, 3.055], [12.087, 0.529, 6.642], [9.09, 1.332, 11.583], [0.102, 6.434, 1.478], [7.068, 5.08, 9.508], [1.624, 3.683, 4.226], [6.501, 2.888, 9.034], [5.039, 5.212, 4.338], [0.431, 9.902, 8.209], [8.225, 11.854, 8.578], [0.903, 9.249, 10.349], [8.039, 11.531, 2.896], [1.928, 2.937, 0.488], [9.118, 4.792, 0.263], [3.469, 3.85, 7.057], [0.339, 9.741, 1.186], [3.521, 1.286, 0.833], [8.533, 0.152, 6.478], [10.81, 6.481, 7.247], [10.162, 5.59, 9.328], [1.306, 5.872, 4.936], [0.714, 11.073, 4.204], [4.877, 5.465, 10.11], [8.111, 1.333, 9.476], [6.215, 9.216, 6.161], [10.428, 3.16, 11.948], [7.622, 7.359, 6.134], [11.407, 10.072, 5.125], [3.805, 3.318, 4.851], [7.322, 10.11, 11.931], [12.198, 5.873, 10.329], [9.904, 9.006, 9.734], [12.308, 11.754, 2.177], [11.699, 8.057, 10.843], [8.713, 7.182, 4.12], [0.691, 2.67, 2.417], [5.108, 5.63, 12.357], [12.508, 7.143, 3.651], [10.437, 12.195, 5.33], [10.161, 11.276, 9.746], [3.496, 8.072, 2.734], [9.645, 8.738, 1.546], [7.619, 3.476, 1.56], [10.368, 12.092, 11.942], [4.5, 3.15, 10.158], [0.886, 1.689, 11.534], [10.262, 12.395, 3.033], [1.454, 5.895, 9.116], [6.459, 12.423, 1.342], [11.947, 8.506, 6.802], [2.786, 2.488, 8.79], [11.555, 8.066, 0.447], [1.47, 12.661, 5.74], [4.954, 0.947, 2.598], [5.15, 1.717, 11.861], [3.425, 6.862, 4.695], [11.345, 2.601, 7.303], [3.025, 11.765, 7.238], [5.074, 12.213, 4.385], [6.32, 10.295, 4.047], [1.324, 10.751, 12.022], [7.928, 8.231, 10.681], [3.312, 4.772, 0.846], [7.598, 7.654, 2.111], [9.113, 2.149, 7.538], [7.232, 1.609, 0.224], [1.442, 4.956, 7.044], [5.443, 10.495, 0.509]]}}, "structure_relaxed_by_dft": {"cubic_cell_side_angstrom": 12.683, "positions_angstrom": {"H": [[4.114, 6.503, 9.523], [9.216, 5.782, 3.858], [9.794, 8.728, 8.259], [3.358, 10.44, 6.592], [7.5, 5.849, 8.323], [3.286, 8.621, 7.478], [5.611, 9.877, 9.132], [0.712, 1.211, 2.875], [5.194, 0.427, 11.034], [5.498, 5.503, 2.912], [7.426, 6.387, 1.306], [12.478, 4.997, 1.226], [0.284, 12.627, 9.54], [1.443, 3.087, 9.204], [1.995, 1.051, 10.766], [7.752, 0.306, 3.408], [4.914, 6.91, 7.432], [2.821, 12.598, 0.604], [6.411, 4.137, 2.039], [6.37, 2.174, 5.51], [4.002, 11.546, 10.635], [8.281, 2.917, 2.827], [5.05, 0.598, 9.004], [0.595, 3.8, 7.142], [12.538, 5.181, 11.562], [11.977, 2.963, 8.626], [10.25, 3.532, 2.152], [2.491, 11.524, 8.579], [2.496, 1.112, 8.418], [3.757, 11.766, 4.906], [8.622, 7.499, 7.23], [11.406, 3.646, 6.306], [2.632, 7.519, 12.448], [0.839, 8.304, 3.652], [11.403, 4.747, 3.857], [9.968, 5.893, 6.101], [7.914, 4.48, 5.035], [5.372, 6.876, 0.31], [8.487, 3.383, 6.931], [5.62, 2.215, 2.919], [9.904, 1.115, 2.449], [6.327, 4.684, 12.576], [4.526, 4.817, 7.617], [12.658, 2.371, 10.57], [0.432, 7.905, 6.13], [4.292, 1.93, 4.714], [7.285, 11.125, 10.827], [9.853, 4.166, 8.878], [2.375, 5.232, 10.007], [11.009, 3.554, 10.737], [2.139, 1.063, 4.927], [10.754, 2.485, 4.264], [11.53, 2.688, 0.232], [1.975, 8.289, 10.564], [12.007, 5.615, 7.122], [0.85, 2.913, 5.28], [6.832, 8.074, 9.646], [1.528, 9.927, 7.206], [2.892, 11.056, 2.156], [9.932, 5.707, 1.158], [2.053, 7.322, 8.835], [3.676, 4.312, 2.282], [3.813, 9.216, 11.007], [6.436, 4.323, 6.915]], "Si": [[12.615, 12.553, 12.602], [6.836, 5.197, 5.771], [12.089, 11.911, 8.561], [10.592, 8.469, 3.692], [2.088, 9.907, 2.719], [5.634, 8.934, 2.246], [5.119, 12.62, 7.675], [6.321, 10.636, 8.062], [9.063, 10.796, 0.652], [2.375, 6.842, 1.074], [6.365, 0.738, 5.896], [4.301, 7.988, 6.604], [8.527, 5.927, 10.999], [3.632, 10.543, 11.668], [11.257, 3.412, 3.215], [12.106, 0.532, 6.608], [9.044, 1.368, 11.547], [0.109, 6.44, 1.455], [7.05, 4.999, 9.469], [1.664, 3.638, 4.258], [6.41, 2.861, 8.812], [5.052, 5.244, 4.307], [0.417, 9.858, 8.187], [8.211, 11.902, 8.588], [0.877, 9.254, 10.344], [8.01, 11.585, 2.865], [1.88, 2.914, 0.542], [9.112, 4.795, 0.307], [3.496, 3.903, 7.067], [0.327, 9.729, 1.158], [3.468, 1.238, 0.844], [8.546, 0.156, 6.479], [10.765, 6.445, 7.231], [10.184, 5.552, 9.342], [1.325, 5.847, 4.914], [0.704, 11.073, 4.178], [4.892, 5.419, 10.157], [8.057, 1.406, 9.449], [6.259, 9.237, 6.139], [10.423, 3.147, 12.026], [7.643, 7.354, 6.117], [11.405, 10.074, 5.115], [3.852, 3.334, 4.872], [7.321, 10.091, 11.92], [12.227, 5.897, 10.29], [9.841, 9.007, 9.719], [12.26, 11.74, 2.138], [11.655, 8.073, 10.805], [8.73, 7.173, 4.099], [0.646, 2.652, 2.477], [5.11, 5.52, 12.418], [12.559, 7.155, 3.636], [10.425, 12.187, 5.321], [10.147, 11.281, 9.72], [3.498, 8.06, 2.757], [9.652, 8.761, 1.567], [7.626, 3.436, 1.593], [10.363, 12.137, 11.913], [4.502, 3.102, 10.123], [0.892, 1.718, 11.522], [10.234, 12.456, 3.017], [1.485, 5.981, 9.081], [6.403, 12.445, 1.298], [11.892, 8.479, 6.792], [2.747, 2.529, 8.771], [11.531, 8.053, 0.415], [1.49, 12.661, 5.702], [4.918, 0.943, 2.599], [5.064, 1.677, 11.84], [3.433, 6.875, 4.743], [11.358, 2.581, 7.333], [3.036, 11.749, 7.203], [5.073, 12.197, 4.369], [6.35, 10.294, 4.017], [1.309, 10.754, 12.008], [7.896, 8.174, 10.693], [3.283, 4.732, 0.905], [7.608, 7.64, 2.087], [9.115, 2.172, 7.525], [7.169, 1.634, 0.176], [1.454, 4.987, 7.037], [5.428, 10.484, 0.483]]}}, "run_times": ["melt and quenches on learned NEPs in LAMMPS, and an anneal on PET-MAD-S 1.6, 6 runs (145 to 146 atoms): 6,234 to 6,518 s each on 4 vCPUs (AMD EPYC).", "r²SCAN+rVV10 relaxation in VASP, 6 runs (145 to 146 atoms): 265 to 3,183 s each on 16 vCPUs (AMD EPYC).", "r²SCAN response to a field in VASP, 3 runs (145 to 146 atoms): 569 to 1,589 s each on 16 vCPUs (AMD EPYC, Intel Xeon).", "r²SCAN+rVV10 force constants in VASP, 3 runs (145 to 146 atoms): 480 to 874 s each on 16 vCPUs (Intel Xeon).", "r²SCAN+rVV10 elastic constants in VASP, 6 runs (145 to 146 atoms): 553 to 945 s each on 16 vCPUs (AMD EPYC, Intel Xeon).", "HSE06 levels in VASP, 4 runs (145 to 146 atoms): 63 to 154 s each on 16 vCPUs (AMD EPYC, Intel Xeon).", "r²SCAN optical spectrum in VASP, 4 runs (145 to 146 atoms): 326 to 410 s each on 16 vCPUs (AMD EPYC).", "r²SCAN response to a field in VASP, with no result: 80 s on 16 vCPUs (AMD EPYC)."]}